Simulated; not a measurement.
{"formula": "La5Sc2Mg", "space_group": "I4mm", "property": "optical response and colour of a metal", "method": {"name": "r²SCAN", "program": "dft", "known_error": "In our tests on 21 metals, its reflectance near 633 nm missed the measured one by 4 percentage points in the median, but by 19 to 28 in copper, TiN and AuAl₂, and in an earlier test by 38 in VN."}, "notes": ["The spectrum is that of independent particles, without local fields or spin–orbit coupling. The free electrons' damping isn't calculated, but taken as 0.1 eV. The transitions between bands are smeared by 0.1 eV, and their lifetimes, which would smooth peaks and dips, are left out.", "A reflectance is a flat surface's at normal incidence, and the colour is that of its mirror reflection in daylight. They and ε are means over polarisations. The film is free-standing and has that mean ε, and the sunlight is AM1.5G. The sphere is far smaller than the wavelength, and a value for a range is a mean over photon energy.", "r²SCAN misplaces the f levels of La, so the transitions from or to them are unreliable.", "The lowest plasmon is taken as the first energy at which ε₁ rises through zero with an ε₂ under 2, or under 5 if that zero is sharp. The strongest peak of energy loss can lie far higher. Over 8 eV ε₁ often grazes zero, so the plasmon can be many eV wide, and another zero could have counted. Its energy hasn't been tested against measurement."], "caution": "The crystal's structure or ground state is in some doubt; see the notes after the results.", "structure": {"cell": {"a": 7.295, "c": 9.589}, "sites": [["La", "2a", 0, 0, 0], ["La", "8c", 0.2272, 0.2272, 0.2926], ["Sc", "4b", 0, 0.5, 0.0397], ["Mg", "2a", 0, 0, 0.5646]], "relaxed_in": "r²SCAN", "starting_structure": "a calculated one from the Alexandria database"}, "values": {"unscreened_plasma_energy_of_free_electrons_eV": 2.49, "polarisation_of_plasmon_and_onset": "none, as they are those of the mean ε", "lowest_plasmon_eV": 10.62, "interband_onset_eV": null, "reflectance_percent": {"450 nm": 69, "550 nm": 69, "633 nm": 71, "650 nm": 71}, "permittivity_at_633_nm": {"ε1": -16, "ε2": 23}, "interband_ε2": {"0.5 eV": 92, "0.75 eV": 86, "1 eV": 66, "1.25 eV": 46, "1.5 eV": 38, "2 eV": 22, "3 eV": 8.4, "5 eV": 3.7}, "plasmonic_quality_−ε1/ε2_at_633_nm": 0.69, "colour_CIELAB": {"L*": 87, "a*": 0, "b*": 1, "C*": 1}, "sunlight_absorbed_by_an_opaque_piece_percent": 29, "daylight_through_a_10_nm_film_percent": 21, "width_of_hyperbolic_range_eV": 0.0, "absorption_of_a_small_sphere_in_water_um2_per_um3": {"400 to 700 nm": 15, "700 to 1350 nm": 3.2}, "mean_interband_ε2_from_800_to_2500_nm": 65}, "ground_state": {"method": "r²SCAN", "program": "dft", "energy_above_hull_meV_per_atom": 89, "magnetic_order": "none"}, "notes_on_the_results": {"notes": ["The mean ε₁ first rises through zero at 0.24 eV, but with an ε₂ of 157 that is too damped to count as a plasmon. The lowest zero that is sharp, or has little loss, is the plasmon at 10.62 eV.", "The mean ε₂ of the transitions between bands is already over 1 at 0.3 eV, the lowest energy that is looked at, so no onset is given. A clear window, in which it stays under 1 just above the plasmon, is looked for only where the plasmon lies under 5 eV.", "The absorption of a small sphere of it in water has no strong, clear peak between 0.5 and 5 eV, but rises to 146 μm² per μm³ by 5 eV. The sphere's plasmon needs ε₁ near −3.5 and a small ε₂.", "From 0.74 eV to 0.84 eV, ε₁ is negative for one polarisation and positive for another. But to count as hyperbolic it has to be larger in size than ε₂ in both, and no such range is 0.05 eV wide. Within that stretch it comes nearest at 0.81 eV, where ε is 4.3 + 85i across c and −4.2 + 82i along c.", "The remaining notes are on the crystal's structure and ground state.", "The crystal's relaxation moved far from the starting structure."]}, "run_times": {"this_property": ["r²SCAN single point with independent-particle optics (8 atoms, 6×6×6 k-mesh, 184 bands, k·p interpolation between the k-points): 72 s on 4 vCPUs (AMD EPYC)."]}}